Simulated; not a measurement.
{"property": "adsorption energy", "adsorbate": "CHF3", "adsorbate_name": "trifluoromethane", "adsorbate_formula": "CHF3", "surface": "bare NiAl(110)", "series": ["Adsorption of the fluoromethanes on bare NiAl(110), changing the number of F", "Adsorption of compounds of C on bare NiAl(110), changing the ligands", "Adsorption of CHF3 on bare silicides and aluminides, changing the compound"], "definition": "The energy of the slab with one adsorbate, less those of the relaxed clean slab and the free adsorbate, so that a negative one means binding. It has no zero-point, thermal or spin–orbit term.", "method": "Plane-wave PAW DFT, with a dipole correction and Gaussian smearing of 0.2 eV, extrapolated to none. r²SCAN+rVV10 relaxed the slabs at a cutoff of 570 eV with a shifted 2×2 mesh, and their energies are single points with a Γ-centred 3×3 mesh. rev-vdW-DF2 and vdW-DF2 each relaxed the lowest structure and its references again, with no search of its own (so a looser form may be lower in it) and with the slab scaled to its own lattice, at 510 eV (570 for vdW-DF2). The free adsorbate is in a box, at Γ with 0.01 eV of smearing. The DFT code's cutoffs are the middle of a smooth edge, and its single points have its search for lower electronic states. The slab's runs have no spin.", "slab": "The slab was cut from the bulk crystal, with 4 atomic layers. The lowest 2 are held at the bulk's places. Its cell has 32 Ni and 32 Al, and one adsorbate on one side, which is 1.08 per nm².", "search": "The learned potential PET-MAD with D3 and another learned potential proposed poses from 208 starts and 48 further moves. DFT took a few steps in 10 trials, and went on to relax 4. The search was for the whole molecule, and didn't look for its reactions, whose products may lie much lower. Starts were put in contact, so a barrier may lie between the gas and a structure here.", "known_errors": "Against 16 measured energies of NH₃ and small organic molecules on Cu, Ag, Au and Pt, r²SCAN+rVV10 failed our check. It missed them by 0.22 eV on average (31% of their mean), always binding too strongly, and changes between like cases by 0.22 eV (42%). The other methods' errors in the energies were 11% in rev-vdW-DF2, 34% in vdW-DF2 and 55% in RPBE (4 cases). None of those adsorbates had F. Against the RPA on its own structures, on Cu, Ru, Mo and TiN, r²SCAN+rVV10 bound molecules more strongly by 0.42 eV on average (44%, in 38 cases), and atoms and radicals by 0.45 eV (12%, in 17). rev-vdW-DF2 did so by 21% and 13%. In 70 random cases, two searches that were at least as thorough as this one differed by over 0.05 eV in five (by up to 1.2 eV, or about 50%), and in a sixth only one of them found a minimum with the molecule whole. So a lower structure is missed in a few per cent or more. In 25 cases, 1.3 to 2 times the area moved the energy by 0.02 eV on average (1%), and 0.19 at most. On ten metallic faces two more held layers moved CO's and O's energies by 0.06 eV on average (2%), and by 0.13 at most.", "adsorption_energy_eV": {"r²SCAN+rVV10": -0.21, "rev-vdW-DF2": -0.17, "vdW-DF2": -0.18}, "agreement": "The 3 functionals agree on the sign. They span 0.04 eV, or 19% of r²SCAN+rVV10's value.", "in_r²SCAN+rVV10": {"geometry": {"about": "A bond here is a distance within 0.4 Å of the sum of two covalent radii, or 0.3 Å with H.", "binding": "No atom of it is within bonding distance of the surface, and it has no ordinary hydrogen bond.", "pair_that_comes_nearest_to_a_bond_ang": {"adsorbate H to surface Ni": 2.99}, "height_of_its_lowest_F_over_the_outermost_Al_and_Ni_ang": 3.4, "its_most_changed_bonds_free_and_adsorbed_ang": {"C–F": [[1.338, 1.343], [1.338, 1.334], [1.339, 1.343]], "C–H": [[1.091, 1.093]]}, "largest_move_in_the_slab_but_for_H_ang": {"Al": 0.0}, "shortest_distance_to_its_periodic_images_ang": 7.98}, "parts_of_the_energy_eV": {"straining_the_slab": 0.0, "straining_the_adsorbate": 0.0, "joining_the_two_in_those_shapes": -0.21}, "rVV10's_term_within_the_whole_eV": -0.13, "bader_charges_e": {"net_on_the_adsorbate's_atoms": -0.05}, "dipole_of_the_free_adsorbate_debye": 1.56, "work_function_clean_and_covered_eV": [4.87, 5.14], "d_band_centre_of_the_clean_site_from_the_fermi_level_eV": {"Ni": -1.65}, "vibrations": {"about": "Harmonic and unscaled. The slab is fixed. Modes against the surface are rough, and those under 100 cm⁻¹ aren't listed.", "free_per_cm": [3102, 1376, 1375, 1133, 1128, 1125, 696, 503, 503], "adsorbed_per_cm": [3075, 1371, 1369, 1140, 1111, 1096, 693, 502, 501], "change_of_zero_point_energy_on_adsorption_eV": 0.01}, "structure": {"about": "In Å, from the slab's nearest atom, with z along the outward normal.", "cell_ang": [[11.43, 0.0, 0.0], [-5.715, 8.082, 0.0], [0.0, 0.0, 23.0]], "adsorbate": ["C 0.00 0.95 3.69", "H 0.00 0.11 2.99", "F 0.00 0.53 4.95", "F -1.08 1.72 3.50", "F 1.09 1.71 3.50"], "nearest_atoms_of_the_slab": ["Ni 0.00 0.00 0.00", "Al -1.43 2.02 0.20", "Al 1.43 2.02 0.20", "Al -1.43 -2.02 0.19", "Al 1.43 -2.02 0.19", "Ni -2.85 0.00 0.00", "Ni 2.85 0.00 0.00", "Ni 0.00 4.04 0.00", "Ni -2.86 4.04 0.00", "Ni 2.86 4.04 0.00"]}}, "as_the_other_functionals_relaxed_it": {"rev-vdW-DF2": {"lattice_longer_by_percent": 0.8, "distance_from_its_H_to_Ni_ang": 2.99}, "vdW-DF2": {"lattice_longer_by_percent": 2.8, "distance_from_its_H_to_Ni_ang": 3.24}}, "orbital_levels_from_the_vacuum_eV": {"about": "An empty level within 1.2 eV of the vacuum is left out.", "r²SCAN+rVV10": {"free_adsorbate": {"highest_filled": -9.95}}}, "runs_below": "They are those on the slab with its adsorbate, and any that ran out of memory. The references' had like inputs, and are left out with their warnings. The first steps were stopped after six on purpose, which the DFT code can call a failure.", "run_times": ["relaxations with a learned potential, and not DFT (69 atoms): 24 s on one shared H100.", "search for poses with the learned potential PET-MAD-S 1.6.0 and D3 (69 atoms): 610 s on 16 vCPUs (Intel Xeon).", "r²SCAN+rVV10 first steps from several poses in the DFT code, 3 runs (69 atoms): 162 to 471 s each on 8 vCPUs (AMD EPYC).", "r²SCAN+rVV10 relaxation, 2 runs (69 atoms): 102 to 360 s each on 8 vCPUs (Intel Xeon).", "r²SCAN+rVV10 forces at displaced structures, for vibrations, in the DFT code (69 atoms): 868 s on 8 vCPUs (AMD EPYC).", "r²SCAN+rVV10 single point, 3 runs (69 atoms): 249 to 423 s each on 8 vCPUs (AMD EPYC, Intel Xeon).", "rev-vdW-DF2 relaxation (69 atoms): 399 s on 8 vCPUs (Intel Xeon).", "rev-vdW-DF2 single point (69 atoms): 63 s on 8 vCPUs (Intel Xeon).", "vdW-DF2 relaxation (69 atoms): 628 s on 8 vCPUs (Intel Xeon).", "vdW-DF2 single point (69 atoms): 73 s on 8 vCPUs (AMD EPYC)."]}